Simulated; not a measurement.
{"series": "Interstitial Na at the dislocations of ZnS", "what_changes": "the dislocation", "about": "These values are gathered from the members' own records, and the series may have further members that aren't given here. A pair of members is compared in the methods that have both. The methods disagree on it if two put it in opposite orders, each by more than any stated margin, and it's otherwise too close to tell if one is within that margin. Signs are counted likewise. A percentage is null where the mean size is within the margin. Agreement between methods doesn't show that they're right.", "quantities": [{"quantity": "the binding energy at the best place found, with the Fermi level at mid-gap unless a note says otherwise, in eV (positive for attraction)", "methods_and_checks": ["Plane-wave PAW DFT, on periodic arrays of dislocations 1 to 4 nm apart. r²SCAN relaxed the structures, and the other methods are single points. This kind of calculation missed its small check against measurements. In Si, r²SCAN binds neutral O 44% and neutral B 90% more strongly than measured, and neutral Au 53% more weakly, though measurements average over sites. A weaker check of sites, mostly against images of nitride alloys, passed with 9 of 10: in eight cases in GaN, AlN and diamond (four from one experiment) r²SCAN puts the solute on the observed side of the core, as its size alone would, and in GaN it picks the dislocation that gathers more Al, but not the one that gathers more Mg. Binding energies in other hosts, and the charge levels, are unchecked."], "members": [{"member": "30° Shockley partial (S core)", "note": "Its charge is +1 at the core and +1 in the perfect crystal. Its record lists doubts.", "r²SCAN": 1.67, "HSE06": 1.7, "dielectric-dependent r²SCAN hybrid": 1.72}, {"member": "30° Shockley partial (Zn core)", "note": "Its charge is +1 at the core and +1 in the perfect crystal. Its record lists doubts.", "r²SCAN": 0.09, "HSE06": 0.07, "dielectric-dependent r²SCAN hybrid": 0.08}, {"member": "perfect screw dislocation (shuffle set)", "note": "Its charge is +1 at the core and +1 in the perfect crystal. Its record lists doubts.", "r²SCAN": 0.84, "HSE06": 0.72, "dielectric-dependent r²SCAN hybrid": 0.81}], "agreement": {"margin": 0.03, "all methods": {"on_each_member's_sign": {"agree": 3, "disagree": 0}, "on_each_pair's_order": {"agree": 3, "disagree": 0}}, "HSE06 against r²SCAN": {"on_each_member's_sign": {"agree": 3, "disagree": 0}, "on_each_pair's_order": {"agree": 3, "disagree": 0}, "mean_difference": -0.0367, "mean_absolute_difference_as_percent_of_the_mean_size": 6.5, "mean_absolute_difference_in_changes_between_members_as_percent_of_their_mean_size": 9.5}, "dielectric-dependent r²SCAN hybrid against r²SCAN": {"on_each_member's_sign": {"agree": 3, "disagree": 0}, "on_each_pair's_order": {"agree": 3, "disagree": 0}, "mean_difference": 0.00333, "mean_absolute_difference_as_percent_of_the_mean_size": 3.5, "mean_absolute_difference_in_changes_between_members_as_percent_of_their_mean_size": 5.1}}}]}